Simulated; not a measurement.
{"formula": "MgCdTe2", "space_group": "Amm2", "property": "surface energy and band edges", "of": {"face": "(0 1 1)", "terminations": ["half a plane of Cd, with 2 Te at 2.77 Å beneath it as cut", "half a plane of Cd, with Te at 0.87 Å beneath it as cut"]}, "method": {"name": "r²SCAN+rVV10 on a slab", "program": "dft"}, "notes": ["The cut leaves half of one plane on each side, and a face that ends in a whole plane can have very different values.", "The slab's two sides differ, so its energy and stress are their means, and any pair of numbers is in the order of the terminations.", "The slab is bare and stoichiometric. A learned potential (PET-OMat) chose its cut and starting positions, from which r²SCAN+rVV10 relaxed it, with its middle held.", "The values leave out spin–orbit coupling.", "The remaining notes are on the crystal's structure and ground state.", "The gap in r²SCAN+rVV10 is typically 20 to 30% too narrow, by our tests.", "With spin–orbit coupling a gap in r²SCAN+rVV10 is usually too narrow, so it needn't be nearer the real one than the gap without."], "caution": "Some of these results are doubtful; see the notes after them.", "values": {"mean_surface_energy_J_per_m2": null, "ionisation_energy_eV": null, "electron_affinity_eV": null}, "structure": {"cell": {"a": 4.646, "b": 9.172, "c": 12.755}, "sites": [["Mg", "2a", 0, 0, 0], ["Mg", "2a", 0, 0, 0.2619], ["Cd", "4e", 0.5, 0.246, 0.5106], ["Te", "2b", 0.5, 0, 0.3804], ["Te", "2b", 0.5, 0, 0.8739], ["Te", "4d", 0, 0.2512, 0.1382]], "relaxed_in": "r²SCAN+rVV10", "starting_structure": "a calculated one from the Alexandria database", "slab": {"atoms": 32, "thickness_A": 14.9, "surface_cell": {"a": 7.86, "b": 9.29, "gamma": 90.0}}}, "ground_state": {"method": "r²SCAN+rVV10", "program": "dft", "energy_above_hull_meV_per_atom": 71, "magnetic_order": "none"}, "notes_on_the_results": {"notes": ["More than 3.5 Å below the face, neighbouring atoms move 0.6 Å against each other as the slab relaxes, so it may no longer be a piece of this crystal. So its figures are unreliable, and none is given as a value.", "The cut breaks 5.5 Cd–Te (2.80 to 2.91 Å) bonds per nm², besides 2.7 Mg–Cd (3.29 Å) contacts, for the two new faces together.", "The remaining notes are on the crystal's structure and ground state.", "Another structure of this formula, one from the Materials Project in space group R3m, lies 68 meV per atom below the crystal."], "on_the_method": {"known_error": "None applies, since it gives no value."}}, "run_times": {"this_property": ["The learned potential PET-OMat, first guess at the structure, which DFT may not use (8 atoms): 8 s on 4 vCPUs (Intel Xeon).", "The learned potential PET-OMat, screening and relaxations of candidate slabs, 3 runs (at most 128 atoms): from 41 s (1 face) to 4.3 min (13 faces) on 16 vCPUs, summing to 5.7 min.", "r²SCAN+rVV10 relaxation in a fixed cell, 6 runs (cell with vacuum): from 31 s (32 atoms, 4 k-points, 6 steps) to 2.0 min (32 atoms, 6 k-points, 16 steps) on 16 vCPUs (AMD EPYC), summing to 6.5 min.", "r²SCAN+rVV10 single point, 7 runs: from 12 s (8 atoms, 60 k-points) to 61 s (24 atoms, 10 k-points, cell with vacuum) on 4 vCPUs (AMD EPYC), summing to 3.2 min.", "r²SCAN+rVV10 single point, 13 runs: from 18 s (24 atoms, 15 k-points, cell with vacuum) to 1.7 min (48 atoms, 36 k-points, cell with vacuum) on 16 vCPUs, summing to 11 min.", "r²SCAN+rVV10 single point with band energies, 2 runs (cell with vacuum): 75 s (48 atoms, 9 k-points, bands at 12 k-points) and 91 s (40 atoms, 10 k-points, bands at 18 k-points) on 16 vCPUs (AMD EPYC).", "r²SCAN+rVV10 single point with band energies (8 atoms, 45 k-points, bands at 1 k-point): 10 s on 4 vCPUs (AMD EPYC).", "HSE06 single point with band energies (8 atoms, 45 k-points, bands at 3 k-points): 26 s on 16 vCPUs (AMD EPYC).", "HSE06 single point, 2 runs (cell with vacuum): 49 s (24 atoms, 3 k-points) and 80 s (32 atoms, 4 k-points) on 16 vCPUs (AMD EPYC).", "Together these used 7.9 vCPU-hours.", "These runs were for 4 cuts of its faces together."]}}